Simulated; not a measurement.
{"formula": "TbNi4Au", "space_group": "F-43m", "property": "orbital make-up of the electronic states", "method": {"name": "r²SCAN, with Löwdin's projections of the states", "program": "our DFT code", "known_error": "In our tests on 61 crystals, our DFT code and VASP agreed within 0.05 eV on a centre and 1 point on a share nine times in ten, but another choice of orbitals often changes a share by 10 to 60% of itself, and typically moves a centre by 0.1 eV, or by 0.3 for an early metal's d and 0.7 for a metal's p."}, "notes": ["Our DFT code projects the states on free atoms' orbitals, made orthogonal by Löwdin's method, and our own script averages over energy, so counts and shares are approximate.", "A shell's centre is the mean energy of the middle 80% of its filled states, over all its element's atoms, and its marks are the means around their 10% and 90% points. Its count includes its share of the bonds, so a formally empty shell has one too.", "Energies are from the Fermi level, and states are counted down to −12 eV, or −17 for Tb 5d. A shell may have gaps between its marks, so its centre is a mean and needn't be a level. Weight in a distant band can pull a mark far out, and the centre too.", "Densities of states are of both spins, and are converged to about 5%, except beside narrow peaks and in dips. Those at the Fermi level are averaged over about 0.1 eV, so beside a steep edge they take in its tail.", "The rest of the states lies in shells that aren't named, such as most elements' outer s, or in no orbital, as between the atoms. Most metals' empty p shells aren't projected on, so their neighbours' counts and shares take in part of that weight.", "The d shell of Tb is wide enough to take in part of the neighbours' states, so its weight in the filled states and at the Fermi level can be too high.", "These states are calculated without spin–orbit coupling, which would split Au 5d.", "The remaining notes are on the crystal's structure and ground state.", "Tb is calculated as trivalent, with its 4f electrons held in the core, so their moment and levels are left out. Its PAW file is pslibrary's, regenerated with an added f projector that was set by agreement with VASP.", "The ground state's values with spin–orbit coupling are our DFT code's without it, plus the changes that VASP finds in r²SCAN, since our DFT code can't add it with our PAW files that hold 4f electrons in the core."], "caution": "The crystal's structure or ground state is in some doubt; see the notes after the results.", "structure": {"cell": {"a": 6.924}, "sites": [["Tb", "4a", 0, 0, 0], ["Ni", "16e", 0.6241, 0.6241, 0.6241], ["Au", "4c", 0.25, 0.25, 0.25]], "relaxed_in": "r²SCAN", "starting_structure": "a calculated one from the Materials Project"}, "values": {"filled_shells": {"Tb 5d": {"electrons_per_atom": 2.6, "centre_eV": -2.77, "lower_mark_eV": -5.5, "upper_mark_eV": -0.5}, "Ni 3d": {"electrons_per_atom": 8.9, "centre_eV": -1.58, "lower_mark_eV": -3.2, "upper_mark_eV": -0.4}, "Au 5d": {"electrons_per_atom": 9.6, "centre_eV": -4.65, "lower_mark_eV": -5.4, "upper_mark_eV": -2.2}}, "states_at_the_fermi_level_per_eV_per_atom": 0.81, "mean_states_per_eV_per_atom_in_ranges_from_the_fermi_level": {"−1.5 to 0 eV": 2.21, "−0.3 to 0 eV": 1.38, "0 to 0.3 eV": 0.5, "0 to 1.5 eV": 0.46}, "shares_at_the_fermi_level_percent": {"Ni 3d": 79, "Tb 5d": 9, "Au 5d": 2, "the rest": 11}, "states_at_the_fermi_level_per_eV_per_atom_of_its_element": {"Tb 5d": 0.43, "Ni 3d": 0.96, "Au 5d": 0.081}}, "ground_state": {"method": "r²SCAN", "program": "our DFT code", "energy_above_hull_meV_per_atom": 27, "magnetic_order_without_4f_moments": "ferromagnetic"}, "notes_on_the_results": {"notes": ["Within 1.5 eV of the Fermi level the density of states, per eV and atom and averaged over about 0.1 eV, is highest (3.70) at −0.85 eV. It stays above half of that from −1.38 to −0.33 eV. Within 1.5 eV of the Fermi level it is lowest (0.41) at +0.40 eV.", "The remaining notes are on the crystal's structure and ground state.", "Learned potentials relaxed some other structures of this formula and put them higher, and DFT didn't calculate them, so one may still be lower.", "DFT often gives a metal weak moments, outside its 4f shells, that the real one lacks, so this one's may not be real."]}, "run_times": {"this_property": ["Our DFT code, r²SCAN single point with density of states (6 atoms, 9×9×9 k-mesh, 17×17×17 k-mesh for the density of states, spin-polarised): 68 s on 4 vCPUs (AMD EPYC)."]}}